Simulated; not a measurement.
{"formula": "Cs2LiCu2Br6", "space_group": "C2/m", "property": "orbital make-up of the electronic states", "method": {"name": "r²SCAN+U+rVV10 (U = 3 eV on Cu), with Löwdin's projections of the states", "program": "our DFT code", "known_error": "In our tests on eleven compounds of Cr to Ni, VASP's U, which acts on other orbitals than our DFT code's, gave the d states 1 to 9 points more of the valence edge, in one made the lowest empty state another band's, and moved the d states' centre up by up to 0.4 eV and the anion's p down by up to 0.6 in the five where those were compared, while another choice of orbitals often changes a share by 10 to 60% of itself."}, "notes": ["Our DFT code projects the states on free atoms' orbitals, made orthogonal by Löwdin's method, and our own script averages over energy, so counts and shares are approximate.", "A shell's centre is the mean energy of the middle 80% of its filled states, over all its element's atoms, and its marks are the means around their 10% and 90% points. Its count includes its share of the bonds, so a formally empty shell has one too.", "Energies are from the valence-band top, and states are counted down to −12 eV, or −17 for Cs 5p and Br 4p. A shell may have gaps between its marks, so its centre is a mean and needn't be a level. Weight in a distant band can pull a mark far out, and the centre too.", "The U lowers the filled states of the shell that it acts on and raises the empty ones, so these figures depend on its size.", "The shares of the highest filled and the lowest empty state are means over any states that are degenerate with them. Those within 0.3 eV can differ, since a flatter band nearby can outweigh that state.", "The rest of the states lies in shells that aren't named, such as most elements' outer s, or in no orbital, as between the atoms. Most metals' empty p shells aren't projected on, so their neighbours' counts and shares take in part of that weight.", "The empty d shell of Cs isn't projected on, so the other atoms' shares take in part of that weight.", "These states are calculated without spin–orbit coupling, which would split Br 4p and Cs 5p.", "The remaining notes are on the crystal's structure and ground state.", "r²SCAN+U+rVV10 can choose the wrong magnetic order, or give one to a crystal that really has none."], "caution": "The crystal's structure or ground state is in some doubt; see the notes after the results.", "structure": {"cell": {"a": 13.073, "b": 7.845, "c": 8.724, "beta": 132.55}, "sites": [["Cs", "4i", 0.2393, 0, 0.7592], ["Li", "2a", 0, 0, 0], ["Cu", "4i", 0.5147, 0, 0.3639], ["Br", "4i", 0.2894, 0, 0.2627], ["Br", "8j", 0.0231, 0.2304, 0.2466]], "relaxed_in": "r²SCAN+U+rVV10 (U = 3 eV on Cu)", "starting_structure": "a calculated one from the Alexandria database"}, "values": {"filled_shells": {"Cs 5p": {"electrons_per_atom": 6.0, "centre_eV": -7.14, "lower_mark_eV": -7.3, "upper_mark_eV": -7.1}, "Cu 3d": {"electrons_per_atom": 9.7, "centre_eV": -2.5, "lower_mark_eV": -3.8, "upper_mark_eV": -0.7}, "Br 4p": {"electrons_per_atom": 5.6, "centre_eV": -1.93, "lower_mark_eV": -3.9, "upper_mark_eV": -0.5}}, "shares_within_0.3_eV_of_the_valence_band_top_percent": {"Br 4p": 63, "Cu 3d": 35, "the rest": 2}, "shares_within_0.3_eV_of_the_conduction_band_bottom_percent": {"Br 4p": 52, "Cu 3d": 46, "the rest": 2}, "shares_of_the_highest_filled_state_percent": {"Br 4p": 53, "Cu 3d": 44, "the rest": 3}, "shares_of_the_lowest_empty_state_percent": {"Br 4p": 49, "Cu 3d": 49, "the rest": 2}}, "ground_state": {"method": "r²SCAN+U+rVV10", "program": "our DFT code", "energy_above_hull_meV_per_atom": 23, "magnetic_order": "antiferromagnetic", "kind_of_order_is_decided_in_this_method": false}, "notes_on_the_results": {"notes": ["The highest energy at which Cs 5p holds most of the states is −7.01 eV, and the next band begins 2.15 eV above that.", "The remaining notes are on the crystal's structure and ground state.", "The crystal's relaxation moved far from the starting structure.", "The electrons with a U may settle in several states, and this is the lowest that a search found in this cell.", "Where a spin is spread over several atoms, as here, the gap in r²SCAN+U+rVV10 was mostly from a tenth to nearly all of HSE06's in our tests."]}, "run_times": {"this_property": ["Our DFT code, r²SCAN+U+rVV10 single point with density of states (44 atoms, 36 k-points, 200-point k-mesh for the density of states, spin-polarised): 20 min on 16 vCPUs (Intel Xeon)."]}}